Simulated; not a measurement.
{"material": "Pnma Ir₂Si(001) on Pmmn Cu₃Al(001)", "family": "joints between two conductors", "design": {"substrate": "Cu3Al", "film": "Ir2Si", "fit": 1}, "method": "One abrupt interface between two stoichiometric slabs in vacuum, at 0 K, with the film strained to the substrate. Each crystal was relaxed beforehand in r²SCAN+rVV10 in VASP. The learned potential PET-MAD ranked its faces and endings, and with D3 chose the arrangement, and but for a ferromagnet set the film's thinning and inner displacements and each slab's far face, which DFT holds as they are. r²SCAN+rVV10 in our DFT code (PAW, 480 eV, dipole correction) relaxed up to 6 Å on each side of the interface, and the same atoms of each slab alone, for up to three pairs of endings. The values are those of the pair with the highest work of separation less what its two cuts cost in the potential.", "check_against_measurements": {"summary": "The works were compared with published values for 30 pairs. The 6 pairs of solid elements, whose values rest on estimated surface energies, were 0.27 J/m² off (root mean square), but the 24 of a metal on a carbide, nitride or boride, mostly measured as liquid drops and then raised by 28% (the median by which the solid metals' calculated surface energies exceed their liquids' measured surface tensions), were 1.3 J/m² too high on average, and their differences hardly beat predicting none (1.15 against 1.26 J/m²). The work functions of 41 faces, nearly all of elements, were 0.31 eV off, and 0.11 eV too low on average. Works between other compounds, and the distance, are unchecked. About a fifth of the library was added after this comparison: most of its magnets, ordered alloys and semimetals, every crystal of over 24 atoms, and those with Pr, Nd or a noble gas.", "properties": {"work of separation": {"bar": "missed, with an error in a change of 1.18 J/m², against a bar of 0.45 and 1.44 for predicting no change", "least_change_taken_as_resolved": "1.45 J/m²"}, "contact potential": {"bar": "missed, with an error in a change of 0.41 eV, against a bar of 0.30 and 0.82 for predicting no change", "least_change_taken_as_resolved": "0.45 eV"}}}, "known_limit": "Where a line on other endings gives only their values, their warnings weren't printed. Such an ending may have a field, charge in its bands, next to no gap or rearranged atoms, as about half of those in a test of junctions did.", "warnings": ["Nothing tests whether the two crystals would react, or whether this interface could be grown. Other faces, endings or oxygen contents can give very different values."], "substrate": {"formula": "Cu3Al", "space_group": "Pmmn", "lattice_lengths_A": [4.175, 5.096, 4.498], "face": "(001)", "cells_in_the_ending": 1, "outer_planes_before_relaxing": "CuAl, Cu₂ at 0.8 Å, Cu₂ at 2.2 Å", "bare_work_function_eV": 4.58}, "film": {"formula": "Ir2Si", "space_group": "Pnma", "lattice_lengths_A": [5.265, 3.976, 7.646], "face": "(001)", "cells_in_the_ending": 1, "outer_planes_before_relaxing": "IrSi, Ir at 1.0 Å, Ir at 1.7 Å, IrSi at 2.6 Å", "bare_work_function_eV": 5.32}, "fit": "1 cell of Ir₂Si(001) on 1 of Cu₃Al(001), with [010] along [100], in 21.3 Å² and 48 atoms; the film is strained by +5.0% and −3.2% in the plane and −0.4% along its normal", "values": {"work_of_separation_J_per_m2": 4.05, "shortest_distance_across_A": 2.51, "contact_potential_eV": 0.74}, "standard_errors": {}, "definitions": {"work_of_separation_J_per_m2": "The energy to part the interface into two relaxed slabs, with the film still strained.", "shortest_distance_across_A": "The shortest distance between an atom of the substrate and one of the film.", "contact_potential_eV": "The film's work function less the substrate's, on the bare faces that join."}, "search": ["the learned potential PET-MAD, with D3's dispersion, relaxed 32 placings of 2 pairs of endings, and has a work of separation of 4.59 J/m² for this one", "Cu₃Al ends, before relaxing and in one cell of its face, in CuAl, Cu₂ at 0.8 Å, Cu₂ at 2.2 Å", "Ir₂Si ends, before relaxing and in one cell of its face, in IrSi, Ir at 1.0 Å, Ir at 1.7 Å, IrSi at 2.6 Å"], "other_endings": ["in the same DFT with Cu₃Al ending in Cu₂, CuAl at 0.8 Å, CuAl at 2.3 Å, which ranks 0.19 J/m² behind: contact potential +0.48 eV and work of separation 3.84 J/m²"], "bonding": "shortest distance across 2.51 Å (Ir–Cu, the film's atom first); contacts within 1.17 times their covalent radii and 0.7 Å of both atoms' shortest: Ir–Cu 28.2 per nm² at 2.51–3.07 Å, Ir–Al 14.1 per nm² at 2.54–2.58 Å, Si–Cu 14.1 per nm² at 2.56–2.59 Å", "structure": {"cell_A": [[4.175, 0.0, 0.0], [0.0, 5.096, 0.0], [0.0, 0.0, 40.32]], "symbols": "Al Cu Cu Cu Cu Cu Cu Al Al Cu Cu Cu Cu Cu Cu Al Al Cu Cu Cu Cu Cu Cu Al Ir Si Ir Ir Si Ir Ir Si Ir Ir Si Ir Ir Si Ir Ir Si Ir Ir Si Ir Ir Si Ir", "substrate_atoms": 24, "positions_from_the_learned_potential_A": [[2.09, 5.09, 6.71], [2.09, 2.55, 6.76], [0.0, 1.28, 7.36], [0.0, 3.81, 7.36], [2.09, 1.27, 8.91], [2.09, 3.82, 8.91], [4.17, 5.09, 9.59], [4.17, 2.55, 9.62], [2.09, 5.1, 11.1], [2.09, 2.55, 11.1], [0.0, 1.27, 11.83], [0.0, 3.83, 11.83], [2.09, 1.28, 13.28], [2.09, 3.82, 13.28], [0.0, 0.0, 14.03], [4.17, 2.54, 14.04], [2.09, 0.02, 15.49], [2.09, 2.54, 15.5], [0.0, 1.26, 16.29], [0.0, 3.82, 16.25], [2.09, 1.3, 17.73], [2.09, 3.91, 17.61], [4.17, 5.03, 18.53], [4.17, 2.53, 18.5], [0.0, 4.77, 33.61], [0.0, 2.36, 33.55], [2.09, 1.16, 32.96], [2.09, 3.63, 32.21], [4.17, 4.74, 31.3], [0.0, 2.05, 31.14], [2.09, 0.42, 30.06], [2.09, 2.82, 29.91], [4.18, 3.89, 29.07], [4.17, 1.33, 28.36], [2.09, 0.26, 27.58], [2.09, 2.98, 27.43], [4.17, 4.57, 26.26], [4.17, 2.2, 26.09], [2.09, 1.12, 25.32], [2.08, 3.67, 24.58], [4.17, 4.75, 23.76], [4.17, 2.03, 23.63], [2.08, 0.43, 22.49], [2.08, 2.81, 22.36], [4.17, 3.89, 21.49], [4.17, 1.3, 20.74], [2.09, 0.2, 20.06], [2.09, 2.91, 19.93]], "relaxed_positions_A": [[2.09, 5.09, 6.71], [2.09, 2.55, 6.76], [0.0, 1.28, 7.36], [0.0, 3.81, 7.36], [2.09, 1.27, 8.91], [2.09, 3.82, 8.91], [4.17, 5.09, 9.59], [4.17, 2.55, 9.62], [2.09, 5.1, 11.1], [2.09, 2.55, 11.1], [0.0, 1.27, 11.83], [0.0, 3.83, 11.83], [2.09, 1.28, 13.28], [2.09, 3.82, 13.28], [-0.0, -0.01, 14.04], [4.18, 2.52, 14.08], [2.09, 0.01, 15.47], [2.09, 2.52, 15.54], [-0.0, 1.21, 16.36], [-0.0, 3.8, 16.28], [2.09, 1.31, 17.8], [2.09, 3.93, 17.6], [4.17, 4.96, 18.73], [4.17, 2.5, 18.55], [0.0, 4.87, 33.72], [0.0, 2.46, 33.67], [2.09, 1.26, 33.08], [2.09, 3.73, 32.33], [4.18, 4.84, 31.42], [0.0, 2.15, 31.26], [2.09, 0.52, 30.18], [2.09, 2.92, 30.03], [4.18, 3.99, 29.19], [4.17, 1.43, 28.48], [2.09, 0.36, 27.7], [2.09, 3.08, 27.55], [4.17, 4.67, 26.38], [4.17, 2.3, 26.21], [2.09, 1.22, 25.44], [2.09, 3.76, 24.68], [4.17, 4.85, 23.89], [4.17, 2.12, 23.73], [2.09, 0.55, 22.6], [2.09, 2.92, 22.42], [4.17, 4.0, 21.61], [4.17, 1.42, 20.85], [2.09, 0.35, 20.18], [2.09, 3.08, 19.96]], "largest_force_eV_per_A": 0.016}, "run_times": ["structure search with the learned potential PET-MAD and D3 (48 atoms): 95 s on 16 vCPUs (AMD EPYC).", "r²SCAN+rVV10 relaxation of a slab in our DFT code, 5 runs (24 to 48 atoms): 29 to 165 s each on 16 vCPUs (AMD EPYC).", "r²SCAN+rVV10 single point of a slab in our DFT code, 5 runs (24 to 48 atoms): 18 to 80 s each on 16 vCPUs (AMD EPYC, Intel Xeon)."]}